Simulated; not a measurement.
{"formula": "YPuAs2", "space_group": "R-3m", "property": "plasma frequency and Fermi velocity", "method": {"name": "r²SCAN", "program": "The DFT code and BoltzTraP2 26.3.1", "known_error": "In our tests on 28 metals, its plasma frequencies missed the measured ones by 13% in the median and were mostly too high, most of all in the magnets Fe and FeSn, at 1.7 and 2.6 times the measured."}, "notes": ["BoltzTraP2 interpolated the bands from 1134 irreducible k-points. The sums over the Fermi surface are at 300 K, without spin–orbit coupling, averaged over magnetic domains. The plasma frequency is Drude's, unscreened. All electrons are taken to have one mean free path λ, which isn't calculated. Correlations that make electrons heavier are left out.", "In reality an actinide's 5f bands are much changed by spin–orbit coupling and by correlation, which are left out, so these figures are only a rough guide wherever those bands reach the Fermi level.", "These are the figures of the magnetic order that is given, and can change much with that order.", "The remaining notes are on the crystal's structure and ground state.", "A partly filled 5f shell has several states in r²SCAN, and a calculation can end in one that is up to 0.1 eV per atom above the lowest, with another gap and another ranking of the magnetic orders. In our tests, r²SCAN's volumes for metals with moments on plutonium ran from 6% too small to 10% too large.", "The ground state's moments on plutonium are the spins alone, without the orbital moments that spin–orbit coupling brings. The real moments on plutonium, and their order, may be quite different, and in many such metals they vanish.", "DFT can miss strong correlation in the 5f bands of plutonium, so the real states at the Fermi level may be quite different.", "r²SCAN can give a metal moments that are too large, or that the real one lacks, and can choose the wrong order."], "structure": {"cell": {"a": 4.169, "c": 20.387}, "sites": [["Y", "3a", 0, 0, 0], ["Pu", "3b", 0, 0, 0.5], ["As", "6c", 0, 0, 0.2513]], "relaxed_in": "r²SCAN", "starting_structure": "a calculated one from the Alexandria database"}, "values": {"plasma_frequency_eV": 1.5, "rms_fermi_velocity_1e5_m_per_s": 5.13, "resistivity_times_mean_free_path_1e-16_ohm_m2": 115, "lowest_plasma_frequency_eV": 1.45, "highest_plasma_frequency_eV": 1.53, "resistivity_times_mean_free_path_along_best_axis_1e-16_ohm_m2": 112, "resistivity_times_mean_free_path_along_worst_axis_1e-16_ohm_m2": 121}, "ground_state": {"method": "r²SCAN", "program": "dft", "energy_above_hull_meV_per_atom": 3, "magnetic_order": "antiferromagnetic"}, "notes_on_the_results": {"notes": ["The plasma frequency is 1.53 eV in the ab plane and 1.45 along c, with a root mean square of 1.50. On their own k-mesh, these sums have 0.084 states per eV and atom at the Fermi level.", "The resistivity times λ is 112 × 10⁻¹⁶ Ω m² in the ab plane and 121 along c, with a harmonic mean of 115.", "The remaining notes are on the crystal's structure and ground state.", "Spin–orbit coupling takes the ground state's density of states at the Fermi level from 0.09 to 0.20 per eV per atom."]}, "run_times": {"this_property": ["r²SCAN single point with band energies, 9 runs (16 atoms, 512 k-points, spin-polarised): from 2.9 min to 8.7 min (both of those: bands at 320 k-points) on 32 vCPUs, summing to 39 min.", "BoltzTraP2, band interpolation and Boltzmann transport, 4 runs (16 atoms, 22 bands): from 5 s (392 irreducible k-points) to 13 s (1,134 irreducible k-points) on 4 vCPUs (AMD EPYC), summing to 30 s.", "Together these used 21 vCPU-hours."]}}